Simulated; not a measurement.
{"formula": "La4CoSnBi", "space_group": "Cmcm", "property": "electric field gradients and quadrupole couplings", "method": {"name": "r²SCAN", "program": "dft", "known_error": "In our tests on 74 crystals, 83 quadrupole couplings of various elements lay typically 10% from the measured ones, and within 25% four times in five, though small ones can be far off."}, "notes": ["The gradients are for atoms at rest. Vzz is the tensor's principal value of largest size. A coupling is the size of eQVzz/h, for the isotope's tabulated quadrupole moment Q (Stone, IAEA, INDC(NDS)-0833, 2021, and for Bi arXiv:2503.19488). A site's number counts its element's sites in the structure's order. The gradients are calculated with harder PAW data than usual, which can change the gradients at elements other than Bi by about a tenth.", "Spin–orbit coupling is left out, which can move the gradients at and beside Sn and Bi. In our tests it moved some heavy elements' by next to nothing, and Bi's in Bi₂Se₃ by over half.", "The remaining notes are on the crystal's structure and ground state.", "r²SCAN puts the magnetic metals Cr, Fe and Co too low in energy beside many of their compounds, so one that has been made can seem unstable, most of all where that element is among its competing phases."], "caution": "Some of these results are doubtful; see the notes after them.", "structure": {"cell": {"a": 7.086, "b": 17.838, "c": 7.092}, "sites": [["La", "4c", 0, 0.0753, 0.25], ["La", "4c", 0, 0.4197, 0.25], ["La", "8d", 0.25, 0.25, 0], ["Co", "4c", 0, 0.2508, 0.25], ["Sn", "4c", 0, 0.8906, 0.25], ["Bi", "4c", 0, 0.6075, 0.25]], "relaxed_in": "r²SCAN", "starting_structure": "a calculated one from the Alexandria database"}, "values": {"sites": {"La1": {"Vzz_1e21_V_per_m2": -11.1, "asymmetry": 0.54, "isotope": "139La", "quadrupole_coupling_size_MHz": 55.1, "highest_NQR_line_MHz": 11.4}, "La2": {"Vzz_1e21_V_per_m2": -9.23, "asymmetry": 0.71, "isotope": "139La", "quadrupole_coupling_size_MHz": 46.0, "highest_NQR_line_MHz": 9.32}, "La3": {"Vzz_1e21_V_per_m2": 28.5, "asymmetry": 0.59, "isotope": "139La", "quadrupole_coupling_size_MHz": 142, "highest_NQR_line_MHz": 29.3}, "Co": {"Vzz_1e21_V_per_m2": -13.2, "asymmetry": 0.0, "isotope": "59Co", "quadrupole_coupling_size_MHz": 134, "highest_NQR_line_MHz": 28.7}, "Sn": {"Vzz_1e21_V_per_m2": -3.8, "asymmetry": 0.07}, "Bi": {"Vzz_1e21_V_per_m2": -6.35, "asymmetry": 0.2, "Vzz_axis": "along b (towards a neighbouring La)", "isotope": "209Bi", "quadrupole_coupling_size_MHz": 64.8, "highest_NQR_line_MHz": 10.8}}}, "ground_state": {"method": "r²SCAN", "program": "dft", "energy_above_hull_meV_per_atom": 14, "magnetic_order": "none"}, "notes_on_the_results": {"notes": ["By Löwdin's projections, Bi's p orbital along the axis of Vzz holds 1.30 electrons, and the two across it 1.30 each on average. These counts move charge from anions to cations, so they compare only between sites with like neighbours, and to about 0.03 electron. In our tests an imbalance of under 0.2 electron followed the gradient poorly.", "At La1, La2, La3, Co and Sn, a coarser mesh of k-points may change the gradient by up to a quarter, or by 0.04 × 10²¹ V/m² where it is small."]}, "run_times": {"this_property": ["r²SCAN single point with electric field gradients, 2 runs (14 atoms, 800 eV cutoff): 60 s (200 k-points) and 2.2 min (480 k-points) on 16 vCPUs (AMD EPYC).", "r²SCAN single point (14 atoms, 200 k-points): 31 s on 16 vCPUs (AMD EPYC).", "Together these used 59 vCPU-minutes."]}}